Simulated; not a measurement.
{"formula": "NbVP", "space_group": "Pnma", "property": "pair of antisites", "of": {"defect": "Nb and V on each other's sites", "charge": 0}, "method": {"name": "r²SCAN supercell, relaxed in a fixed cell", "program": "dft", "known_error": "It wasn't checked against measurement; in our tests larger cells changed it by up to 0.52 eV, and may change it by more where the two atoms aren't neighbours or leave their sites."}, "notes": ["Two nearby atoms of unlike elements, from among Nb and V, were exchanged in a supercell of 48 atoms that repeats every 9.3 Å, and all atoms were relaxed in the fixed cell."], "structure": {"cell": {"a": 6.39, "b": 3.403, "c": 7.693}, "sites": [["Nb", "4c", 0.039, 0.25, 0.1679], ["V", "4c", 0.1361, 0.25, 0.5573], ["P", "4c", 0.2604, 0.25, 0.8605]], "relaxed_in": "r²SCAN", "starting_structure": "a calculated one from the Materials Project"}, "values": {"energy_to_exchange_two_nearby_atoms_eV": 1.09}, "ground_state": {"method": "r²SCAN", "program": "dft", "energy_above_hull_meV_per_atom": 0, "magnetic_order": "none"}, "notes_on_the_results": {"notes": ["The cheapest pair is Nb–V (2.82 Å), whose exchange takes 1.09 eV.", "The mean distance to the atoms that were nearest to each site goes from 2.67 to 2.66 Å with V on Nb's site (1 Nb, 1 V and 5 P, which end at 2.48 to 2.87 Å) and from 2.48 to 2.55 Å with Nb on V's site (2 V and 4 P, which end at 2.44 to 2.68 Å).", "A learned potential (PET-OMat) gave DFT its first guesses, and found no other low minimum by pushing the atoms around this pair, leaving aside any in which it goes back. Also relaxed: Nb–V (2.93 Å), 0.02 eV higher; Nb–V (3.06 Å), 0.03 eV higher; Nb–V (3.10 Å), 0.04 eV higher."]}, "run_times": {"this_property": ["The learned potential PET-OMat, relaxations of a supercell with an antisite pair (48 atoms, 4 defect positions): 31 s on 16 vCPUs (AMD EPYC).", "r²SCAN relaxation in a fixed cell, 7 runs (48 atoms, 3×3×3 k-mesh): from 20 s (4 steps) to 2.7 min (spin-polarised, 4 steps) on 16 vCPUs, summing to 8.6 min.", "r²SCAN single point, 10 runs: from 13 s (12 atoms, 864 k-points) to 9.6 min (48 atoms, 6×6×6 k-mesh, spin-polarised) on 16 vCPUs, summing to 35 min.", "r²SCAN single point (12 atoms, 108 k-points): 7 s on 4 vCPUs (AMD EPYC).", "Together these used 12 vCPU-hours.", "Its runs, timed or not, include those on the perfect crystal."]}}